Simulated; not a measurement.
{"material": "CuZn(110) on Si₃N₄(10−10) (β-silicon nitride structure)", "family": "metal films on covalent crystals", "design": {"metal": "CuZn(110)", "substrate": "Si3N4(10-10)"}, "interface": "CuZn(110) on Si₃N₄(10−10) (β-silicon nitride structure)", "metal_structure": "caesium chloride", "model": "A clean film on a clean face, at 0 K. It is strained to a common cell with at least six of its atoms to a layer, and never to a smaller one or a multiple of that, even where the two lattices match, so it usually meets the face at many different sites. The work of adhesion is the work to part them, or twice the metal's surface energy if that is less. The contact angle follows from it by the Young–Dupré equation.", "method": "r²SCAN+rVV10 with PAW at 450 eV, in the DFT code. The learned potential PET-MAD searched for the face's reconstruction and the film's placing, and DFT relaxed the lowest that it found, with the ceramic's lower half held and the film's outer layers rigid. There is no dipole correction. Each material's crystal and surface energy, and an insulator's band edges, were calculated once beforehand, and aren't among this design's timed runs.", "check_against_measurements": {"summary": "This method failed its check. The work of adhesion was compared with published wetting, mostly read at second hand. Nearly all is of liquid drops, whose works were divided by 0.78, the median ratio of the liquids' measured tensions to the calculated surface energies. On 27 pairs, changes were 0.65 J/m² off, where 0.45 was allowed and predicting none gives 0.61, and the values were 0.7 J/m² too high on average, perhaps because the measured faces were oxidised. Changes of metal on one crystal were 0.44 off, against 0.70, and changes of crystal 0.92, against 0.36. The angle was not scored, and the height and the barrier are unchecked. Only six of the listed crystals were compared, and no film of Sb, Bi or a compound.", "properties": {}}, "known_limit": "The work to part is the strained film's, while the metal's surface energy is the unstrained one. The contact angle, the cap on the work of adhesion and any interface energy therefore mix the two, and may be biased where the strain changes the film's area by over 5%, as it does in this cell. The size of that bias wasn't calculated.", "warnings": ["The film is perfectly ordered, and none of its elements is let gather at a face. Its contact angle is only formal."], "caution": "Some of these results are doubtful; see the notes after them.", "work_of_adhesion_J_per_m2": 1.86, "work_to_part_J_per_m2": 1.86, "work_to_part_before_sides_relax_J_per_m2": 3.78, "work_to_part_by_PET_MAD_J_per_m2": 1.16, "given_back_as_sides_relax_J_per_m2": {"film": 0.88, "ceramic": 1.03}, "contact_angle_degrees": 81, "metal_surface_energy_J_per_m2": 1.61, "ceramic_surface_energy_mean_of_both_faces_J_per_m2": 2.86, "first_layer_above_highest_ceramic_atom_angstrom": 1.97, "first_layer_to_nearest_ceramic_atom": {"Cu–Si": {"least_angstrom": 2.33, "mean_angstrom": 3.21, "film_atoms": 8, "film_atoms_near_the_least": 3, "near_means_within_angstrom": 0.35}, "Cu–N": {"least_angstrom": 2.02, "mean_angstrom": 3.1, "film_atoms": 8, "film_atoms_near_the_least": 1, "near_means_within_angstrom": 0.35}, "Zn–Si": {"least_angstrom": 2.57, "mean_angstrom": 2.94, "film_atoms": 8, "film_atoms_near_the_least": 3, "near_means_within_angstrom": 0.35}, "Zn–N": {"least_angstrom": 1.98, "mean_angstrom": 2.75, "film_atoms": 8, "film_atoms_near_the_least": 3, "near_means_within_angstrom": 0.35}}, "in_the_top_angstrom_of_a_cell_of_the_bare_face": "3 N and 3 Si", "area_angstrom2": 88.2, "film_principal_strains": [-0.0106, -0.0669], "angle_as_laid_between_film_shortest_in_plane_bond_and_face_shortest_repeat_degrees": 35.5, "k_mesh": [3, 3, 1], "electron_barrier_with_HSE06_edges_eV": 3.59, "ceramic_HSE06_gap_on_its_mesh_eV": 5.77, "barrier_range_over_the_middle_atoms_eV": 0.84, "barrier_definition": "The bulk's HSE06 conduction edge, lined up on the electrostatic potential at the slab's middle atoms, less the slab's r²SCAN+rVV10 Fermi level. The range is the span of those atoms' line-ups. That span is between single sites of a thin, relaxed slab, and isn't the mean's error. In 173 test designs the innermost atoms alone moved the mean by at most about 0.25 eV.", "bulk_HSE06_and_r2SCAN_edges_seconds_on_16_CPUs": 40, "crystals": ["CuZn is indexed in Pm-3m, with a = 2.906 Å, as DFT relaxed it. It started from the Crystallography Open Database's entry 9008814, which PET-MAD relaxed first."], "structure_relaxed_by_PET_MAD": {"cell_angstrom": [[-7.595, 2.904, 0.0], [-7.595, -8.712, 0.0], [0.0, 0.0, 31.364]], "elements": ["Si", "Si", "Si", "Si", "N", "N", "N", "N", "N", "N", "N", "N", "N", "N", "N", "N", "Si", "Si", "Si", "Si", "Si", "Si", "Si", "Si", "N", "N", "N", "N", "N", "N", "N", "N", "Si", "Si", "Si", "Si", "Si", "Si", "Si", "Si", "N", "N", "N", "N", "N", "N", "N", "N", "N", "N", "N", "N", "Si", "Si", "Si", "Si", "Si", "Si", "Si", "Si", "N", "N", "N", "N", "N", "N", "N", "N", "N", "N", "N", "N", "Si", "Si", "Si", "Si", "Si", "Si", "Si", "Si", "N", "N", "N", "N", "N", "N", "N", "N", "Si", "Si", "Si", "Si", "Si", "Si", "Si", "Si", "N", "N", "N", "N", "N", "N", "N", "N", "N", "N", "N", "N", "Si", "Si", "Si", "Si", "Zn", "Zn", "Zn", "Zn", "Zn", "Zn", "Zn", "Zn", "Cu", "Cu", "Cu", "Cu", "Cu", "Cu", "Cu", "Cu", "Zn", "Zn", "Zn", "Zn", "Zn", "Zn", "Zn", "Zn", "Cu", "Cu", "Cu", "Cu", "Cu", "Cu", "Cu", "Cu", "Zn", "Zn", "Zn", "Zn", "Zn", "Zn", "Zn", "Zn", "Cu", "Cu", "Cu", "Cu", "Cu", "Cu", "Cu", "Cu", "Zn", "Zn", "Zn", "Zn", "Zn", "Zn", "Zn", "Zn", "Cu", "Cu", "Cu", "Cu", "Cu", "Cu", "Cu", "Cu"], "positions_angstrom": [[-14.492, -5.082, 6.013], [-6.897, -5.082, 6.013], [-6.897, 0.726, 6.013], [-6.897, -2.178, 6.013], [-10.948, -3.631, 5.623], [-3.353, -3.631, 5.623], [-10.948, -6.535, 5.623], [-3.353, -0.727, 5.623], [-6.223, -6.534, 5.5], [-6.223, -3.63, 5.5], [-6.223, 2.178, 5.5], [-6.223, -0.726, 5.5], [-8.542, -5.082, 6.26], [-8.542, -2.178, 6.26], [-8.542, -7.986, 6.26], [-8.542, 0.726, 6.26], [-9.547, -3.63, 6.452], [-9.547, -0.726, 6.452], [-9.547, -6.534, 6.452], [-1.952, -0.726, 6.452], [-12.309, -3.63, 6.474], [-4.714, -3.63, 6.474], [-12.309, -6.534, 6.474], [-4.714, -0.726, 6.474], [-12.858, -5.082, 7.446], [-5.263, -5.082, 7.446], [-5.263, 0.726, 7.446], [-5.263, -2.178, 7.446], [-9.944, -3.63, 8.165], [-9.944, -0.726, 8.165], [-9.944, -6.534, 8.165], [-2.349, -0.726, 8.165], [-10.021, -5.082, 9.063], [-10.021, -2.178, 9.063], [-2.426, 0.726, 9.063], [-2.426, -2.178, 9.063], [-13.014, -5.082, 9.233], [-5.419, -5.082, 9.233], [-5.419, 0.726, 9.233], [-5.419, -2.178, 9.233], [-6.279, -6.534, 9.655], [-6.279, -3.63, 9.655], [-6.279, 2.178, 9.655], [-6.279, -0.726, 9.655], [-8.632, -5.082, 10.09], [-8.632, -2.178, 10.09], [-8.632, -7.986, 10.09], [-8.632, 0.726, 10.09], [-11.47, -5.082, 10.01], [-11.47, -2.178, 10.01], [-3.875, 0.726, 10.01], [-3.875, -2.178, 10.01], [-7.807, -3.63, 10.495], [-7.807, -0.726, 10.495], [-7.807, -6.534, 10.495], [-7.807, 2.178, 10.495], [-11.242, -5.084, 11.723], [-11.239, -2.182, 11.722], [-3.65, 0.721, 11.725], [-3.651, -2.179, 11.723], [-7.558, -3.628, 12.24], [-7.6, -0.721, 12.203], [-7.594, -6.538, 12.2], [-7.565, 2.176, 12.243], [-10.409, -3.634, 12.165], [-10.429, -0.726, 12.195], [-10.426, -6.537, 12.194], [-2.818, -0.731, 12.16], [-12.776, -5.08, 12.535], [-5.181, -5.096, 12.524], [-5.182, 0.716, 12.544], [-5.184, -2.171, 12.539], [-6.054, -6.538, 12.948], [-5.994, -3.637, 12.97], [-6.003, 2.175, 12.978], [-6.062, -0.728, 12.961], [-9.011, -3.627, 13.177], [-9.015, -0.722, 13.203], [-9.009, -6.546, 13.192], [-1.426, -0.738, 13.182], [-9.05, -5.073, 14.114], [-9.073, -2.188, 14.119], [-9.083, -8.012, 14.115], [-9.08, 0.739, 14.137], [-6.381, -6.536, 14.646], [-6.026, -3.648, 14.798], [-6.059, 2.178, 14.808], [-6.408, -0.729, 14.656], [-14.136, -5.011, 15.687], [-6.495, -5.164, 15.676], [-6.538, 0.646, 15.708], [-6.505, -2.113, 15.681], [-9.403, -5.071, 15.8], [-9.374, -2.193, 15.829], [-9.414, -8.01, 15.819], [-9.392, 0.746, 15.857], [-10.285, -3.637, 16.191], [-10.334, -0.736, 16.102], [-10.359, -6.529, 16.063], [-2.708, -0.724, 16.252], [-12.669, -5.04, 16.657], [-5.046, -5.14, 16.672], [-5.062, 0.681, 16.647], [-5.048, -2.142, 16.642], [-7.902, -5.09, 16.633], [-7.883, -2.249, 16.605], [-7.934, -7.895, 16.6], [-7.91, 0.718, 16.64], [-11.725, -3.655, 17.156], [-4.425, -3.639, 16.16], [-12.052, -6.537, 16.139], [-4.173, -0.727, 17.197], [-12.412, -4.935, 19.398], [-15.619, -3.665, 18.13], [-17.1, -6.026, 19.415], [-13.279, -7.341, 19.508], [-17.962, -8.51, 19.482], [-21.92, -6.836, 19.496], [-19.063, -10.847, 19.474], [-22.984, -9.38, 18.142], [-13.775, -2.887, 19.594], [-10.205, -4.144, 19.136], [-18.204, -3.793, 19.523], [-14.79, -5.319, 19.712], [-19.454, -6.513, 19.539], [-15.596, -7.816, 18.611], [-20.794, -9.056, 19.636], [-16.607, -10.63, 19.587], [-14.512, -3.924, 21.733], [-18.043, -2.561, 21.641], [-19.12, -5.082, 21.613], [-15.364, -6.674, 21.641], [-20.112, -7.722, 21.664], [-16.279, -9.115, 21.573], [-21.2, -10.258, 21.724], [-17.214, -11.8, 21.667], [-12.055, -3.509, 21.658], [-15.855, -1.945, 20.342], [-16.758, -4.656, 21.539], [-12.977, -5.959, 21.659], [-17.78, -7.152, 21.684], [-13.859, -8.588, 21.711], [-18.684, -9.733, 21.685], [-22.495, -8.222, 21.562], [-12.476, -4.795, 23.808], [-16.274, -3.343, 23.808], [-17.223, -5.884, 23.808], [-13.426, -7.336, 23.808], [-18.172, -8.425, 23.808], [-21.97, -6.973, 23.808], [-19.122, -10.966, 23.808], [-22.919, -9.514, 23.808], [-13.9, -2.798, 23.808], [-10.103, -4.25, 23.808], [-18.647, -3.888, 23.808], [-14.85, -5.34, 23.808], [-19.596, -6.428, 23.808], [-15.799, -7.88, 23.808], [-20.546, -8.97, 23.808], [-16.748, -10.422, 23.808], [-14.375, -4.069, 25.864], [-18.172, -2.617, 25.864], [-19.122, -5.158, 25.864], [-15.324, -6.61, 25.864], [-20.071, -7.699, 25.864], [-16.274, -9.151, 25.864], [-21.02, -10.24, 25.864], [-17.223, -11.692, 25.864], [-12.001, -3.524, 25.864], [-15.799, -2.072, 25.864], [-16.748, -4.614, 25.864], [-12.951, -6.066, 25.864], [-17.698, -7.154, 25.864], [-13.9, -8.606, 25.864], [-18.647, -9.696, 25.864], [-22.445, -8.244, 25.864]]}, "structure_relaxed_by_DFT": {"cell_angstrom": [[-7.595, 2.904, 0.0], [-7.595, -8.712, 0.0], [0.0, 0.0, 31.364]], "elements": ["Si", "Si", "Si", "Si", "N", "N", "N", "N", "N", "N", "N", "N", "N", "N", "N", "N", "Si", "Si", "Si", "Si", "Si", "Si", "Si", "Si", "N", "N", "N", "N", "N", "N", "N", "N", "Si", "Si", "Si", "Si", "Si", "Si", "Si", "Si", "N", "N", "N", "N", "N", "N", "N", "N", "N", "N", "N", "N", "Si", "Si", "Si", "Si", "Si", "Si", "Si", "Si", "N", "N", "N", "N", "N", "N", "N", "N", "N", "N", "N", "N", "Si", "Si", "Si", "Si", "Si", "Si", "Si", "Si", "N", "N", "N", "N", "N", "N", "N", "N", "Si", "Si", "Si", "Si", "Si", "Si", "Si", "Si", "N", "N", "N", "N", "N", "N", "N", "N", "N", "N", "N", "N", "Si", "Si", "Si", "Si", "Zn", "Zn", "Zn", "Zn", "Zn", "Zn", "Zn", "Zn", "Cu", "Cu", "Cu", "Cu", "Cu", "Cu", "Cu", "Cu", "Zn", "Zn", "Zn", "Zn", "Zn", "Zn", "Zn", "Zn", "Cu", "Cu", "Cu", "Cu", "Cu", "Cu", "Cu", "Cu", "Zn", "Zn", "Zn", "Zn", "Zn", "Zn", "Zn", "Zn", "Cu", "Cu", "Cu", "Cu", "Cu", "Cu", "Cu", "Cu", "Zn", "Zn", "Zn", "Zn", "Zn", "Zn", "Zn", "Zn", "Cu", "Cu", "Cu", "Cu", "Cu", "Cu", "Cu", "Cu"], "positions_angstrom": [[-14.492, -5.082, 6.013], [-6.897, -5.082, 6.013], [-6.897, 0.726, 6.013], [-6.897, -2.178, 6.013], [-10.948, -3.631, 5.623], [-3.353, -3.631, 5.623], [-10.948, -6.535, 5.623], [-3.353, -0.727, 5.623], [-6.223, -6.534, 5.5], [-6.223, -3.63, 5.5], [-6.223, 2.178, 5.5], [-6.223, -0.726, 5.5], [-8.542, -5.082, 6.26], [-8.542, -2.178, 6.26], [-8.542, -7.986, 6.26], [-8.542, 0.726, 6.26], [-9.547, -3.63, 6.452], [-9.547, -0.726, 6.452], [-9.547, -6.534, 6.452], [-1.952, -0.726, 6.452], [-12.309, -3.63, 6.474], [-4.714, -3.63, 6.474], [-12.309, -6.534, 6.474], [-4.714, -0.726, 6.474], [-12.858, -5.082, 7.446], [-5.263, -5.082, 7.446], [-5.263, 0.726, 7.446], [-5.263, -2.178, 7.446], [-9.944, -3.63, 8.165], [-9.944, -0.726, 8.165], [-9.944, -6.534, 8.165], [-2.349, -0.726, 8.165], [-10.021, -5.082, 9.063], [-10.021, -2.178, 9.063], [-2.426, 0.726, 9.063], [-2.426, -2.178, 9.063], [-13.014, -5.082, 9.233], [-5.419, -5.082, 9.233], [-5.419, 0.726, 9.233], [-5.419, -2.178, 9.233], [-6.279, -6.534, 9.655], [-6.279, -3.63, 9.655], [-6.279, 2.178, 9.655], [-6.279, -0.726, 9.655], [-8.632, -5.082, 10.09], [-8.632, -2.178, 10.09], [-8.632, -7.986, 10.09], [-8.632, 0.726, 10.09], [-11.47, -5.082, 10.01], [-11.47, -2.178, 10.01], [-3.875, 0.726, 10.01], [-3.875, -2.178, 10.01], [-7.807, -3.63, 10.495], [-7.807, -0.726, 10.495], [-7.807, -6.534, 10.495], [-7.807, 2.178, 10.495], [-11.234, -5.078, 11.725], [-11.231, -2.173, 11.727], [-3.638, 0.724, 11.726], [-3.64, -2.177, 11.727], [-7.593, -3.626, 12.215], [-7.594, -0.721, 12.219], [-7.594, -6.535, 12.214], [-7.596, 2.177, 12.216], [-10.409, -3.626, 12.201], [-10.407, -0.721, 12.205], [-10.411, -6.531, 12.188], [-2.813, -0.73, 12.194], [-12.801, -5.08, 12.435], [-5.205, -5.076, 12.432], [-5.204, 0.724, 12.438], [-5.205, -2.174, 12.441], [-6.02, -6.529, 12.911], [-6.021, -3.626, 12.915], [-6.021, 2.176, 12.912], [-6.022, -0.723, 12.926], [-9.002, -3.623, 13.222], [-9.001, -0.717, 13.232], [-9.01, -6.536, 13.211], [-1.412, -0.729, 13.223], [-9.046, -5.084, 14.157], [-9.041, -2.172, 14.175], [-9.084, -7.986, 14.153], [-9.042, 0.734, 14.193], [-6.139, -6.524, 14.631], [-6.148, -3.626, 14.637], [-6.146, 2.174, 14.63], [-6.156, -0.723, 14.651], [-13.786, -5.085, 15.572], [-6.182, -5.074, 15.589], [-6.185, 0.736, 15.608], [-6.192, -2.18, 15.605], [-9.17, -5.089, 15.882], [-9.146, -2.16, 15.91], [-9.198, -7.982, 15.882], [-9.157, 0.731, 15.937], [-9.976, -3.627, 16.363], [-9.985, -0.722, 16.407], [-9.997, -6.524, 16.391], [-2.406, -0.723, 16.431], [-12.391, -5.075, 16.625], [-4.769, -5.085, 16.615], [-4.766, 0.738, 16.608], [-4.782, -2.188, 16.63], [-7.592, -5.063, 16.586], [-7.579, -2.173, 16.614], [-7.612, -7.979, 16.508], [-7.573, 0.725, 16.632], [-11.54, -3.634, 17.143], [-3.961, -3.629, 17.171], [-11.559, -6.527, 17.211], [-4.001, -0.723, 17.197], [-12.65, -4.528, 19.411], [-15.056, -3.667, 17.898], [-17.255, -5.782, 19.494], [-13.662, -7.126, 19.675], [-18.235, -8.239, 19.552], [-22.532, -6.46, 18.12], [-19.206, -10.477, 19.524], [-22.883, -9.452, 18.066], [-13.986, -2.489, 19.691], [-10.378, -3.893, 19.283], [-18.728, -3.642, 19.502], [-14.986, -4.942, 19.858], [-19.71, -6.237, 19.498], [-15.253, -6.493, 17.995], [-21.522, -8.248, 19.73], [-16.431, -10.593, 19.68], [-14.724, -3.523, 21.8], [-18.181, -2.262, 21.577], [-19.308, -4.809, 21.65], [-15.489, -6.362, 21.716], [-20.231, -7.412, 21.669], [-16.421, -8.779, 21.425], [-21.245, -9.841, 21.688], [-17.423, -11.447, 21.725], [-12.245, -3.161, 21.645], [-15.902, -1.338, 20.49], [-16.947, -4.348, 21.512], [-13.115, -5.619, 21.678], [-17.89, -6.847, 21.718], [-14.038, -8.344, 21.745], [-18.781, -9.39, 21.777], [-22.67, -7.841, 21.827], [-12.543, -4.492, 23.833], [-16.341, -3.04, 23.833], [-17.29, -5.581, 23.833], [-13.493, -7.033, 23.833], [-18.24, -8.122, 23.833], [-22.037, -6.67, 23.833], [-19.189, -10.663, 23.833], [-22.986, -9.211, 23.833], [-13.967, -2.496, 23.833], [-10.17, -3.948, 23.833], [-18.714, -3.585, 23.833], [-14.917, -5.037, 23.833], [-19.664, -6.126, 23.833], [-15.866, -7.578, 23.833], [-20.613, -8.667, 23.833], [-16.815, -10.119, 23.833], [-14.442, -3.766, 25.888], [-18.24, -2.314, 25.888], [-19.189, -4.855, 25.888], [-15.391, -6.307, 25.888], [-20.138, -7.396, 25.888], [-16.341, -8.848, 25.888], [-21.088, -9.937, 25.888], [-17.29, -11.389, 25.888], [-12.068, -3.222, 25.888], [-15.866, -1.77, 25.888], [-16.815, -4.311, 25.888], [-13.018, -5.763, 25.888], [-17.765, -6.852, 25.888], [-13.967, -8.304, 25.888], [-18.714, -9.393, 25.888], [-22.512, -7.941, 25.888]]}, "notes_on_the_results": {"warnings": ["The first layer's atoms have moved sideways against one another by 0.6 Å in rms, so that layer has turned or rearranged under the rest of the film, and the results are for that structure. In PET-MAD this placing takes 1.16 J/m² to part, against a median of 1.09 for all 16.", "The first layer has been pulled out of shape. For 2 of its 8 Zn and 1 of its 8 Cu, the nearest atom of the film's other layers is 3.59 to 3.73 Å away, against 2.46 Å as it was laid. Parting the film just behind that layer wasn't calculated.", "The ceramic's top, from which the height is taken, is at its highest Si, and 0.52 Å above the bare face's. Of the atoms in its outer 1 Å, 5 of 12 Si have risen by 0.12 to 1.11 Å, 4 of 12 N have risen by 0.22 to 0.39 Å, 4 of 12 Si have sunk by 0.11 to 0.15 Å and 1 of 12 N has sunk by 0.10 Å. The rest have kept their heights within 0.1 Å.", "In every placing that PET-MAD tried, some atom left its layer, so this interface is not abrupt."]}, "run_times": ["search of a film's placings with PET-MAD (176 atoms): 192 s on 16 vCPUs (Intel Xeon).", "r²SCAN+rVV10 relaxation of a slab, 7 runs (64 to 176 atoms): 177 to 3,893 s each on 16 vCPUs (AMD EPYC, Intel Xeon).", "r²SCAN+rVV10 levels of a slab (176 atoms): 131 s on 16 vCPUs (AMD EPYC)."]}